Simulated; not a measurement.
{"series": "Ions by the loss of X from NbCl4X, in the gas", "what_changes": "the ligand X", "about": "These values are gathered from the members' own records, and the series may have further members that aren't given here. A pair of members is compared in the methods that have both. The methods disagree on it if two put it in opposite orders, each by more than any stated margin, and it's otherwise too close to tell if one is within that margin. Signs are counted likewise. A percentage is null where the mean size is within the margin. Agreement between methods doesn't show that they're right.", "quantities": [{"quantity": "the threshold at 0 K of dissociative attachment, with the electron on what is lost, in eV", "methods_and_checks": ["A threshold is the least energy that an electron has to bring for the parts at rest, with no barrier or resonance calculated, and a negative one means that the step gives out energy. Single points in PySCF, in a triple-zeta basis with diffuse functions (quadruple zeta for CCSD(T)), on ωB97X-D3(BJ) structures, with a shared spin–orbit shift and, unless the value is vertical, zero-point energy. A member may never have been made. Each ion has the lowest form that any start reached. Other isomers weren't searched for, and may lie lower. Thresholds of attachment aren't checked against measurements."], "members": [{"member": "e⁻ + NbEtCl4 → NbCl4 + C2H5⁻ (X = Et)", "ωB97M-V": 1.71, "PBE0-D3(BJ)": 1.89, "r²SCAN-D4": 1.95, "B2GP-PLYP-D3(BJ)": 2.01, "CCSD(T)": 1.87}, {"member": "e⁻ + Nb(iPr)Cl4 → NbCl4 + iPr⁻ (X = iPr, isopropyl)", "ωB97M-V": 1.62, "PBE0-D3(BJ)": 1.76, "r²SCAN-D4": 1.79, "B2GP-PLYP-D3(BJ)": 1.92}, {"member": "e⁻ + Nb(tBu)Cl4 → NbCl4 + tBu⁻ (X = tBu, tert-butyl)", "ωB97M-V": 1.25, "PBE0-D3(BJ)": 1.34, "r²SCAN-D4": 1.35, "B2GP-PLYP-D3(BJ)": 1.54}, {"member": "e⁻ + Nb(CF3)Cl4 → NbCl4 + CF3⁻ (X = CF3, trifluoromethyl)", "ωB97M-V": -0.43, "PBE0-D3(BJ)": -0.16, "r²SCAN-D4": 0.02, "B2GP-PLYP-D3(BJ)": -0.11}, {"member": "e⁻ + Nb(vinyl)Cl4 → NbCl4 + C2H3⁻ (X = vinyl, vinyl)", "ωB97M-V": 1.2, "PBE0-D3(BJ)": 1.45, "r²SCAN-D4": 1.54, "B2GP-PLYP-D3(BJ)": 1.57, "CCSD(T)": 1.4}, {"member": "e⁻ + NbPhCl4 → NbCl4 + Ph⁻ (X = Ph)", "ωB97M-V": 0.87, "PBE0-D3(BJ)": 1.16, "r²SCAN-D4": 1.24, "B2GP-PLYP-D3(BJ)": 1.31}, {"member": "e⁻ + Nb(SiH3)Cl4 → NbCl4 + SiH3⁻ (X = SiH3, silyl)", "ωB97M-V": -0.08, "PBE0-D3(BJ)": 0.07, "r²SCAN-D4": 0.1, "B2GP-PLYP-D3(BJ)": 0.31, "CCSD(T)": 0.08}, {"member": "e⁻ + Nb(SiMe3)Cl4 → NbCl4 + SiMe3⁻ (X = SiMe3, trimethylsilyl)", "ωB97M-V": 0.7, "PBE0-D3(BJ)": 0.85, "r²SCAN-D4": 0.86, "B2GP-PLYP-D3(BJ)": 1.03}, {"member": "e⁻ + NbFCl4 → NbCl4 + F⁻ (X = F)", "ωB97M-V": 1.08, "PBE0-D3(BJ)": 1.19, "r²SCAN-D4": 1.47, "B2GP-PLYP-D3(BJ)": 1.22, "CCSD(T)": 1.21}, {"member": "e⁻ + NbCl5 → NbCl4 + Cl⁻ (X = Cl)", "ωB97M-V": -0.86, "PBE0-D3(BJ)": -0.63, "r²SCAN-D4": -0.45, "B2GP-PLYP-D3(BJ)": -0.5, "CCSD(T)": -0.64}, {"member": "e⁻ + NbCl4(NCO) → NbCl4 + NCO⁻ (X = NCO, isocyanato)", "ωB97M-V": -0.51, "PBE0-D3(BJ)": -0.24, "r²SCAN-D4": -0.04, "B2GP-PLYP-D3(BJ)": -0.15, "CCSD(T)": -0.36}, {"member": "e⁻ + NbCl4(NHMe) → NbCl4 + NHMe⁻ (X = NHMe, methylamido)", "ωB97M-V": 2.12, "PBE0-D3(BJ)": 2.26, "r²SCAN-D4": 2.36, "B2GP-PLYP-D3(BJ)": 2.45, "CCSD(T)": 2.34}, {"member": "e⁻ + NbCl4(NHtBu) → NbCl4 + NHtBu⁻ (X = NHtBu, tert-butylamido)", "ωB97M-V": 1.82, "PBE0-D3(BJ)": 1.99, "r²SCAN-D4": 2.01, "B2GP-PLYP-D3(BJ)": 2.16}, {"member": "e⁻ + NbCl4(NEtMe) → NbCl4 + NEtMe⁻ (X = NEtMe, ethylmethylamido)", "ωB97M-V": 1.8, "PBE0-D3(BJ)": 1.93, "r²SCAN-D4": 1.96, "B2GP-PLYP-D3(BJ)": 2.2}, {"member": "e⁻ + NbCl4(OiPr) → NbCl4 + OiPr⁻ (X = OiPr, isopropoxo)", "ωB97M-V": 1.54, "PBE0-D3(BJ)": 1.65, "r²SCAN-D4": 1.76, "B2GP-PLYP-D3(BJ)": 1.89}, {"member": "e⁻ + NbCl4(OtBu) → NbCl4 + OtBu⁻ (X = OtBu, tert-butoxo)", "ωB97M-V": 1.57, "PBE0-D3(BJ)": 1.68, "r²SCAN-D4": 1.76, "B2GP-PLYP-D3(BJ)": 1.9}, {"member": "e⁻ + NbCl4(OSiMe3) → NbCl4 + OSiMe3⁻ (X = OSiMe3, trimethylsiloxo)", "ωB97M-V": 1.07, "PBE0-D3(BJ)": 1.23, "r²SCAN-D4": 1.3, "B2GP-PLYP-D3(BJ)": 1.37}, {"member": "e⁻ + NbCl4(SMe) → NbCl4 + SMe⁻ (X = SMe, methanethiolato)", "ωB97M-V": 0.09, "PBE0-D3(BJ)": 0.37, "r²SCAN-D4": 0.51, "B2GP-PLYP-D3(BJ)": 0.57, "CCSD(T)": 0.36}], "agreement": {"margin": 0.05, "all methods": {"on_each_member's_sign": {"agree": 15, "disagree": 1, "too_close_to_tell": 2}, "on_each_pair's_order": {"agree": 142, "disagree": 3, "too_close_to_tell": 8}}, "PBE0-D3(BJ) against ωB97M-V": {"on_each_member's_sign": {"agree": 17, "disagree": 1}, "on_each_pair's_order": {"agree": 146, "disagree": 0, "too_close_to_tell": 7}, "mean_difference": 0.179, "mean_absolute_difference_as_percent_of_the_mean_size": 15.9, "mean_absolute_difference_in_changes_between_members_as_percent_of_their_mean_size": 7.4}, "r²SCAN-D4 against ωB97M-V": {"on_each_member's_sign": {"agree": 15, "disagree": 1, "too_close_to_tell": 2}, "on_each_pair's_order": {"agree": 144, "disagree": 1, "too_close_to_tell": 8}, "mean_difference": 0.274, "mean_absolute_difference_as_percent_of_the_mean_size": 24.3, "mean_absolute_difference_in_changes_between_members_as_percent_of_their_mean_size": 13.0}, "B2GP-PLYP-D3(BJ) against ωB97M-V": {"on_each_member's_sign": {"agree": 17, "disagree": 1}, "on_each_pair's_order": {"agree": 145, "disagree": 1, "too_close_to_tell": 7}, "mean_difference": 0.341, "mean_absolute_difference_as_percent_of_the_mean_size": 30.2, "mean_absolute_difference_in_changes_between_members_as_percent_of_their_mean_size": 7.2}, "CCSD(T) against ωB97M-V": {"on_each_member's_sign": {"agree": 7, "disagree": 1}, "on_each_pair's_order": {"agree": 28, "disagree": 0}, "mean_difference": 0.189, "mean_absolute_difference_as_percent_of_the_mean_size": 19.7, "mean_absolute_difference_in_changes_between_members_as_percent_of_their_mean_size": 4.2}}}, {"quantity": "the threshold at 0 K of dissociative ionisation, in eV", "methods_and_checks": ["A threshold is the least energy that an electron has to bring for the parts at rest, with no barrier or resonance calculated, and a negative one means that the step gives out energy. Single points in PySCF, in a triple-zeta basis with diffuse functions (quadruple zeta for CCSD(T)), on ωB97X-D3(BJ) structures, with a shared spin–orbit shift and, unless the value is vertical, zero-point energy. A member may never have been made. Each ion has the lowest form that any start reached. Other isomers weren't searched for, and may lie lower. The check that follows covers only the members that are marked as within it. On 16 measured thresholds of dissociative ionisation (of halomethanes, three hydrides and three carbonyls), ωB97M-V is off by a mean of 0.25 eV (2.1%), which passes the limit of 3% that was set beforehand, as do its trends."], "members": [{"member": "e⁻ + NbEtCl4 → NbCl4⁺ + C2H5 + 2 e⁻ (X = Et)", "ωB97M-V": 9.39, "PBE0-D3(BJ)": 9.28, "r²SCAN-D4": 9.1, "B2GP-PLYP-D3(BJ)": 9.29, "CCSD(T)": 9.38}, {"member": "e⁻ + Nb(iPr)Cl4 → NbCl4⁺ + iPr + 2 e⁻ (X = iPr, isopropyl)", "ωB97M-V": 9.25, "PBE0-D3(BJ)": 9.13, "r²SCAN-D4": 8.95, "B2GP-PLYP-D3(BJ)": 9.19}, {"member": "e⁻ + Nb(tBu)Cl4 → NbCl4⁺ + tBu + 2 e⁻ (X = tBu, tert-butyl)", "ωB97M-V": 9.04, "PBE0-D3(BJ)": 8.87, "r²SCAN-D4": 8.7, "B2GP-PLYP-D3(BJ)": 9.02}, {"member": "e⁻ + Nb(CF3)Cl4 → NbCl4⁺ + CF3 + 2 e⁻ (X = CF3, trifluoromethyl)", "ωB97M-V": 9.33, "PBE0-D3(BJ)": 9.11, "r²SCAN-D4": 9.11, "B2GP-PLYP-D3(BJ)": 9.16}, {"member": "e⁻ + Nb(vinyl)Cl4 → NbCl4⁺ + C2H3 + 2 e⁻ (X = vinyl, vinyl)", "ωB97M-V": 9.82, "PBE0-D3(BJ)": 9.74, "r²SCAN-D4": 9.59, "B2GP-PLYP-D3(BJ)": 9.79, "CCSD(T)": 9.81}, {"member": "e⁻ + NbPhCl4 → NbCl4⁺ + Ph + 2 e⁻ (X = Ph)", "ωB97M-V": 9.92, "PBE0-D3(BJ)": 9.85, "r²SCAN-D4": 9.68, "B2GP-PLYP-D3(BJ)": 9.99}, {"member": "e⁻ + Nb(SiH3)Cl4 → NbCl4⁺ + SiH3 + 2 e⁻ (X = SiH3, silyl)", "ωB97M-V": 9.29, "PBE0-D3(BJ)": 9.16, "r²SCAN-D4": 8.96, "B2GP-PLYP-D3(BJ)": 9.18, "CCSD(T)": 9.2}, {"member": "e⁻ + Nb(SiMe3)Cl4 → NbCl4⁺ + SiMe3 + 2 e⁻ (X = SiMe3, trimethylsilyl)", "ωB97M-V": 9.54, "PBE0-D3(BJ)": 9.34, "r²SCAN-D4": 9.13, "B2GP-PLYP-D3(BJ)": 9.42}, {"member": "e⁻ + NbFCl4 → NbCl4⁺ + F + 2 e⁻ (X = F)", "ωB97M-V": 12.34, "PBE0-D3(BJ)": 12.18, "r²SCAN-D4": 12.35, "B2GP-PLYP-D3(BJ)": 12.2, "CCSD(T)": 12.29}, {"member": "e⁻ + NbCl5 → NbCl4⁺ + Cl + 2 e⁻ (X = Cl)", "ωB97M-V": 10.65, "PBE0-D3(BJ)": 10.66, "r²SCAN-D4": 10.71, "B2GP-PLYP-D3(BJ)": 10.63, "CCSD(T)": 10.62}, {"member": "e⁻ + NbCl4(NCO) → NbCl4⁺ + NCO + 2 e⁻ (X = NCO, isocyanato)", "ωB97M-V": 10.89, "PBE0-D3(BJ)": 10.95, "r²SCAN-D4": 10.9, "B2GP-PLYP-D3(BJ)": 11.06, "CCSD(T)": 10.96}, {"member": "e⁻ + NbCl4(NHMe) → NbCl4⁺ + NHMe + 2 e⁻ (X = NHMe, methylamido)", "ωB97M-V": 10.43, "PBE0-D3(BJ)": 10.31, "r²SCAN-D4": 10.2, "B2GP-PLYP-D3(BJ)": 10.43, "CCSD(T)": 10.52}, {"member": "e⁻ + NbCl4(NHtBu) → NbCl4⁺ + NHtBu + 2 e⁻ (X = NHtBu, tert-butylamido)", "ωB97M-V": 10.48, "PBE0-D3(BJ)": 10.38, "r²SCAN-D4": 10.23, "B2GP-PLYP-D3(BJ)": 10.51}, {"member": "e⁻ + NbCl4(NEtMe) → NbCl4⁺ + NEtMe + 2 e⁻ (X = NEtMe, ethylmethylamido)", "ωB97M-V": 10.29, "PBE0-D3(BJ)": 10.19, "r²SCAN-D4": 10.05, "B2GP-PLYP-D3(BJ)": 10.39}, {"member": "e⁻ + NbCl4(OiPr) → NbCl4⁺ + OiPr + 2 e⁻ (X = OiPr, isopropoxo)", "ωB97M-V": 11.18, "PBE0-D3(BJ)": 11.05, "r²SCAN-D4": 11.02, "B2GP-PLYP-D3(BJ)": 11.28}, {"member": "e⁻ + NbCl4(OtBu) → NbCl4⁺ + OtBu + 2 e⁻ (X = OtBu, tert-butoxo)", "ωB97M-V": 11.27, "PBE0-D3(BJ)": 11.11, "r²SCAN-D4": 11.05, "B2GP-PLYP-D3(BJ)": 11.35}, {"member": "e⁻ + NbCl4(OSiMe3) → NbCl4⁺ + OSiMe3 + 2 e⁻ (X = OSiMe3, trimethylsiloxo)", "ωB97M-V": 11.89, "PBE0-D3(BJ)": 11.74, "r²SCAN-D4": 11.66, "B2GP-PLYP-D3(BJ)": 11.95}, {"member": "e⁻ + NbCl4(SMe) → NbCl4⁺ + SMe + 2 e⁻ (X = SMe, methanethiolato)", "ωB97M-V": 9.81, "PBE0-D3(BJ)": 9.83, "r²SCAN-D4": 9.79, "B2GP-PLYP-D3(BJ)": 9.92, "CCSD(T)": 9.9}], "agreement": {"margin": 0.05, "all methods": {"on_each_member's_sign": {"agree": 18, "disagree": 0}, "on_each_pair's_order": {"agree": 142, "disagree": 1, "too_close_to_tell": 10}}, "PBE0-D3(BJ) against ωB97M-V": {"on_each_member's_sign": {"agree": 18, "disagree": 0}, "on_each_pair's_order": {"agree": 147, "disagree": 0, "too_close_to_tell": 6}, "mean_difference": -0.107, "mean_absolute_difference_as_percent_of_the_mean_size": 1.1, "mean_absolute_difference_in_changes_between_members_as_percent_of_their_mean_size": 7.5}, "r²SCAN-D4 against ωB97M-V": {"on_each_member's_sign": {"agree": 18, "disagree": 0}, "on_each_pair's_order": {"agree": 144, "disagree": 1, "too_close_to_tell": 8}, "mean_difference": -0.202, "mean_absolute_difference_as_percent_of_the_mean_size": 2.1, "mean_absolute_difference_in_changes_between_members_as_percent_of_their_mean_size": 13.2}, "B2GP-PLYP-D3(BJ) against ωB97M-V": {"on_each_member's_sign": {"agree": 18, "disagree": 0}, "on_each_pair's_order": {"agree": 147, "disagree": 0, "too_close_to_tell": 6}, "mean_difference": -0.00278, "mean_absolute_difference_as_percent_of_the_mean_size": 0.8, "mean_absolute_difference_in_changes_between_members_as_percent_of_their_mean_size": 10.6}, "CCSD(T) against ωB97M-V": {"on_each_member's_sign": {"agree": 8, "disagree": 0}, "on_each_pair's_order": {"agree": 27, "disagree": 0, "too_close_to_tell": 1}, "mean_difference": 0.0075, "mean_absolute_difference_as_percent_of_the_mean_size": 0.5, "mean_absolute_difference_in_changes_between_members_as_percent_of_their_mean_size": 7.1}}}, {"quantity": "the threshold at 0 K of dissociative attachment, with the electron on what remains, in eV", "methods_and_checks": ["A threshold is the least energy that an electron has to bring for the parts at rest, with no barrier or resonance calculated, and a negative one means that the step gives out energy. Single points in PySCF, in a triple-zeta basis with diffuse functions (quadruple zeta for CCSD(T)), on ωB97X-D3(BJ) structures, with a shared spin–orbit shift and, unless the value is vertical, zero-point energy. A member may never have been made. Each ion has the lowest form that any start reached. Other isomers weren't searched for, and may lie lower. Thresholds of attachment aren't checked against measurements."], "members": [{"member": "e⁻ + NbEtCl4 → NbCl4⁻ + C2H5 (X = Et)", "note": "CCSD(T) is unsure, since its triples move it by 0.64 eV for this value.", "ωB97M-V": -1.22, "PBE0-D3(BJ)": -1.04, "r²SCAN-D4": -0.91, "B2GP-PLYP-D3(BJ)": -0.83, "CCSD(T)": -0.93}, {"member": "e⁻ + Nb(iPr)Cl4 → NbCl4⁻ + iPr (X = iPr, isopropyl)", "ωB97M-V": -1.37, "PBE0-D3(BJ)": -1.2, "r²SCAN-D4": -1.06, "B2GP-PLYP-D3(BJ)": -0.93}, {"member": "e⁻ + Nb(tBu)Cl4 → NbCl4⁻ + tBu (X = tBu, tert-butyl)", "ωB97M-V": -1.58, "PBE0-D3(BJ)": -1.45, "r²SCAN-D4": -1.31, "B2GP-PLYP-D3(BJ)": -1.1}, {"member": "e⁻ + Nb(CF3)Cl4 → NbCl4⁻ + CF3 (X = CF3, trifluoromethyl)", "ωB97M-V": -1.28, "PBE0-D3(BJ)": -1.21, "r²SCAN-D4": -0.9, "B2GP-PLYP-D3(BJ)": -0.96}, {"member": "e⁻ + Nb(vinyl)Cl4 → NbCl4⁻ + C2H3 (X = vinyl, vinyl)", "note": "CCSD(T) is unsure, since its triples move it by 0.67 eV for this value.", "ωB97M-V": -0.79, "PBE0-D3(BJ)": -0.58, "r²SCAN-D4": -0.43, "B2GP-PLYP-D3(BJ)": -0.33, "CCSD(T)": -0.51}, {"member": "e⁻ + NbPhCl4 → NbCl4⁻ + Ph (X = Ph)", "ωB97M-V": -0.7, "PBE0-D3(BJ)": -0.48, "r²SCAN-D4": -0.33, "B2GP-PLYP-D3(BJ)": -0.13}, {"member": "e⁻ + Nb(SiH3)Cl4 → NbCl4⁻ + SiH3 (X = SiH3, silyl)", "ωB97M-V": -1.33, "PBE0-D3(BJ)": -1.16, "r²SCAN-D4": -1.05, "B2GP-PLYP-D3(BJ)": -0.94, "CCSD(T)": -1.12}, {"member": "e⁻ + Nb(SiMe3)Cl4 → NbCl4⁻ + SiMe3 (X = SiMe3, trimethylsilyl)", "ωB97M-V": -1.07, "PBE0-D3(BJ)": -0.98, "r²SCAN-D4": -0.88, "B2GP-PLYP-D3(BJ)": -0.7}, {"member": "e⁻ + NbFCl4 → NbCl4⁻ + F (X = F)", "note": "CCSD(T) is unsure, since its triples move it by 0.72 eV for this value.", "ωB97M-V": 1.72, "PBE0-D3(BJ)": 1.86, "r²SCAN-D4": 2.34, "B2GP-PLYP-D3(BJ)": 2.08, "CCSD(T)": 1.97}, {"member": "e⁻ + NbCl5 → NbCl4⁻ + Cl (X = Cl)", "note": "CCSD(T) is unsure, since its triples move it by 0.77 eV for this value.", "ωB97M-V": 0.03, "PBE0-D3(BJ)": 0.34, "r²SCAN-D4": 0.69, "B2GP-PLYP-D3(BJ)": 0.51, "CCSD(T)": 0.3}, {"member": "e⁻ + NbCl4(NCO) → NbCl4⁻ + NCO (X = NCO, isocyanato)", "note": "ωB97M-V is 0.37 eV from CCSD(T) for this value, so the main value is unsure. CCSD(T) is unsure, since its triples move it by 0.75 eV for this value.", "ωB97M-V": 0.27, "PBE0-D3(BJ)": 0.63, "r²SCAN-D4": 0.89, "B2GP-PLYP-D3(BJ)": 0.94, "CCSD(T)": 0.64}, {"member": "e⁻ + NbCl4(NHMe) → NbCl4⁻ + NHMe (X = NHMe, methylamido)", "note": "ωB97M-V is 0.39 eV from CCSD(T) for this value, so the main value is unsure. CCSD(T) is unsure, since its triples move it by 0.71 eV for this value.", "ωB97M-V": -0.19, "PBE0-D3(BJ)": -0.01, "r²SCAN-D4": 0.19, "B2GP-PLYP-D3(BJ)": 0.31, "CCSD(T)": 0.2}, {"member": "e⁻ + NbCl4(NHtBu) → NbCl4⁻ + NHtBu (X = NHtBu, tert-butylamido)", "ωB97M-V": -0.14, "PBE0-D3(BJ)": 0.05, "r²SCAN-D4": 0.22, "B2GP-PLYP-D3(BJ)": 0.39}, {"member": "e⁻ + NbCl4(NEtMe) → NbCl4⁻ + NEtMe (X = NEtMe, ethylmethylamido)", "ωB97M-V": -0.32, "PBE0-D3(BJ)": -0.13, "r²SCAN-D4": 0.04, "B2GP-PLYP-D3(BJ)": 0.27}, {"member": "e⁻ + NbCl4(OiPr) → NbCl4⁻ + OiPr (X = OiPr, isopropoxo)", "ωB97M-V": 0.57, "PBE0-D3(BJ)": 0.73, "r²SCAN-D4": 1.01, "B2GP-PLYP-D3(BJ)": 1.16}, {"member": "e⁻ + NbCl4(OtBu) → NbCl4⁻ + OtBu (X = OtBu, tert-butoxo)", "ωB97M-V": 0.65, "PBE0-D3(BJ)": 0.79, "r²SCAN-D4": 1.04, "B2GP-PLYP-D3(BJ)": 1.23}, {"member": "e⁻ + NbCl4(OSiMe3) → NbCl4⁻ + OSiMe3 (X = OSiMe3, trimethylsiloxo)", "ωB97M-V": 1.27, "PBE0-D3(BJ)": 1.42, "r²SCAN-D4": 1.64, "B2GP-PLYP-D3(BJ)": 1.83}, {"member": "e⁻ + NbCl4(SMe) → NbCl4⁻ + SMe (X = SMe, methanethiolato)", "note": "ωB97M-V is 0.39 eV from CCSD(T) for this value, so the main value is unsure. CCSD(T) is unsure, since its triples move it by 0.81 eV for this value.", "ωB97M-V": -0.81, "PBE0-D3(BJ)": -0.49, "r²SCAN-D4": -0.22, "B2GP-PLYP-D3(BJ)": -0.2, "CCSD(T)": -0.42}], "agreement": {"margin": 0.05, "all methods": {"on_each_member's_sign": {"agree": 14, "disagree": 3, "too_close_to_tell": 1}, "on_each_pair's_order": {"agree": 142, "disagree": 1, "too_close_to_tell": 10}}, "PBE0-D3(BJ) against ωB97M-V": {"on_each_member's_sign": {"agree": 15, "disagree": 0, "too_close_to_tell": 3}, "on_each_pair's_order": {"agree": 147, "disagree": 0, "too_close_to_tell": 6}, "mean_difference": 0.188, "mean_absolute_difference_as_percent_of_the_mean_size": 22.1, "mean_absolute_difference_in_changes_between_members_as_percent_of_their_mean_size": 7.5}, "r²SCAN-D4 against ωB97M-V": {"on_each_member's_sign": {"agree": 14, "disagree": 2, "too_close_to_tell": 2}, "on_each_pair's_order": {"agree": 144, "disagree": 1, "too_close_to_tell": 8}, "mean_difference": 0.403, "mean_absolute_difference_as_percent_of_the_mean_size": 47.4, "mean_absolute_difference_in_changes_between_members_as_percent_of_their_mean_size": 13.2}, "B2GP-PLYP-D3(BJ) against ωB97M-V": {"on_each_member's_sign": {"agree": 14, "disagree": 3, "too_close_to_tell": 1}, "on_each_pair's_order": {"agree": 147, "disagree": 0, "too_close_to_tell": 6}, "mean_difference": 0.494, "mean_absolute_difference_as_percent_of_the_mean_size": 58.1, "mean_absolute_difference_in_changes_between_members_as_percent_of_their_mean_size": 10.7}, "CCSD(T) against ωB97M-V": {"on_each_member's_sign": {"agree": 6, "disagree": 1, "too_close_to_tell": 1}, "on_each_pair's_order": {"agree": 27, "disagree": 0, "too_close_to_tell": 1}, "mean_difference": 0.306, "mean_absolute_difference_as_percent_of_the_mean_size": 38.5, "mean_absolute_difference_in_changes_between_members_as_percent_of_their_mean_size": 7.1}}}]}